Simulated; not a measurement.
{"formula": "CsVO2(SO4)", "space_group": "Pbcm", "property": "relaxed structure and formation energy", "method": {"name": "r²SCAN", "program": "dft", "known_error": "On oxides and halides in our tests, it missed measured formation enthalpies by 0.07 eV per atom and volumes by 1% on average. Its competing phases and elements may have used any of our builds. Put on one zero, their energies agreed within 0.13 meV per atom in nine of ten, but about one magnetic run in fifty ended in another state."}, "notes": ["The hull is built from a list of measured and predicted phases of these elements, in the same method. Most of those were relaxed by a learned potential and then loosely by DFT, which in a few left the potential's cell as it was.", "In our tests the cohesive energies of 22 transition metals missed by 0.4 eV per atom on average, and a compound carries its elements' errors in proportion.", "A label such as O1 counts that element's sites, in the structure's order.", "The formation energy is relative to bcc Cs, bcc V, orthorhombic S₈ and O₂ molecules.", "In our tests on thirteen oxides of pentavalent V, the gap in r²SCAN was from 13% narrower than the measured one to 30% wider, and more often wider."], "caution": "Some of these results are doubtful; see the notes after them.", "structure": {"cell": {"a": 5.128, "b": 17.496, "c": 6.567}, "sites": [["Cs", "4d", 0.0369, 0.0892, 0.25], ["V", "4c", 0.5524, 0.25, 0], ["S", "4d", 0.4343, 0.9044, 0.25], ["O", "4c", 0.8606, 0.25, 0], ["O", "4d", 0.1533, 0.9128, 0.25], ["O", "4d", 0.421, 0.475, 0.25], ["O", "4d", 0.4325, 0.2279, 0.25], ["O", "8e", 0.4827, 0.1424, 0.5646]], "relaxed_in": "r²SCAN", "before_relaxation": {"source": "a measured one from the Crystallography Open Database", "space_group": "Pbca", "cell": {"a": 6.669, "b": 10.048, "c": 17.68}, "sites": [["Cs", "8c", 0.2491, 0.0196, 0.0855], ["V", "8c", 0.0038, 0.2257, 0.7463], ["S", "8c", 0.2345, 0.2183, 0.9023], ["O", "8c", 0.0122, 0.067, 0.7449], ["O", "8c", 0.0497, 0.2435, 0.3558], ["O", "8c", 0.0838, 0.7333, 0.3576], ["O", "8c", 0.2258, 0.2103, 0.4732], ["O", "8c", 0.2403, 0.2143, 0.2265], ["O", "8c", 0.243, 0.075, 0.9101]]}}, "values": {"formation_energy_eV_per_atom": -2.098, "energy_above_hull_meV_per_atom": 0, "cohesive_energy_eV_per_atom": 4.92, "band_gap_eV": 2.11, "gap_is_direct": true, "least_direct_gap_eV": 2.11, "density_g_per_cm3": 3.52, "volume_Å3_per_atom": 16.37, "magnetic_order": "none", "dimensions_of_bonding": 3, "is_polar": false, "nearest_neighbours_Å": {"S–O": 1.44, "V–O": 1.58, "Cs–O": 3.08}, "neighbours": {"Cs": "12 O at 3.08 to 3.63 Å [3 more O at 3.94 to 3.99 Å]", "V": "5 O (1 at 1.58, 2 at 1.80 and 2 at 1.96 Å) [distorted VO₅ square pyramid]", "S": "4 O (1 at 1.44, 1 at 1.45 and 2 at 1.53 Å)", "O1": "1 V at 1.58 Å and 2 Cs at 3.38 Å", "O2": "1 S at 1.45 Å and 3 Cs (1 at 3.14 and 2 at 3.43 Å)", "O3": "1 S at 1.44 Å and 2 Cs at 3.08 and 3.42 Å", "O4": "2 V at 1.80 Å (132° apart) and 1 Cs at 3.16 Å", "O5": "1 S at 1.53 Å, 1 V at 1.96 Å (S–O–V 129°) and 2 Cs at 3.22 and 3.63 Å"}, "shortest_distances_of_other_pairs_Å": {"V–V": 3.28, "Cs–S": 3.82}, "lowest_mixture_of_other_formulas": [{"formula": "CsVO(SO4)2", "space_group": "P2_12_12_1", "share_of_atoms": 0.361, "formation_energy_eV_per_atom": -1.864, "structure_is_by_analogy": true}, {"formula": "CsV3O8", "space_group": "P2_1/m", "share_of_atoms": 0.333, "formation_energy_eV_per_atom": -2.54, "structure_is_from": "the Materials Project"}, {"formula": "Cs2S2O7", "space_group": "P-1", "share_of_atoms": 0.306, "formation_energy_eV_per_atom": -1.809, "structure_is_by_analogy": true}], "energy_above_that_mixture_meV_per_atom": -26}, "measured": ["Measured at an unlisted temperature, in space group Pbca: a = 6.669 Å, b = 10.048 Å and c = 17.680 Å (Inorganic Chemistry, 2004; COD 4311092). The relaxed volume is 0.5% smaller. The relaxed crystal is more symmetric than the measured one: its cell's shape differs by strains of up to 2.2%, and its atoms are displaced by up to 0.17 Å. The measured crystal has twice as many atoms in its primitive cell."], "notes_on_the_results": {"notes": ["DFT reaches this structure both by itself and after a learned potential has taken the relaxation's first steps. No distortion of lower symmetry was looked for, except any that an order of spins or orbitals brings, so the crystal may be unstable against one.", "The crystal's relaxation began in space group Pbca with 72 atoms in the primitive cell, and ended within 0.03 Å of the higher symmetry of space group Pbcm.", "Through its 5 O, V shares corners with 2 V (V–O–V 132°) and 2 S. Through its 4 O, S shares corners with 2 V. That count leaves out Cs.", "Another structure of this formula, one from the Materials Project in space group P2_1/c, lies 3 meV per atom above the crystal, which counts as a tie, and has nearly the same volume.", "No moments survive from a start with parallel spins.", "The band gap is direct, at the zone-boundary point k = (0.5, 0, 0). Here k is in the reciprocal axes of the conventional cell."]}, "run_times": {"relaxation_and_ground_state": ["The learned potential PET-OMat, first guess at the structure, which DFT may not use (72 atoms): 16 s on 4 vCPUs (AMD EPYC).", "r²SCAN single point, 4 runs: from 11 s (36 atoms, 18 k-points, spin-polarised) to 28 s (72 atoms, 8 k-points, spin-polarised) on 16 vCPUs (AMD EPYC), summing to 67 s.", "r²SCAN relaxation, 5 runs: from 9 s (36 atoms, 18 k-points, 2 steps) to 57 s (72 atoms, 8 k-points, 11 steps) on 16 vCPUs, summing to 2.5 min.", "r²SCAN single point with band energies, 3 runs (36 atoms, 18 k-points): from 10 s (bands at 10 k-points) to 16 s (bands at 48 k-points) on 16 vCPUs, summing to 38 s.", "Together these used 69 vCPU-minutes."]}}